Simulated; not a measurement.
{"material": "amorphous Ga₂O₃ on InGaAs₂", "family": "amorphous insulators on silicon, germanium and other cubic channels", "design": {"channel": "InGaAs2", "host": "Ga", "guest": null, "share": 0.2, "nitrogen": 0}, "what": "one periodic stack of amorphous Ga₂O₃ and InGaAs₂(001), with two interfaces", "formula": "Ga92In24As40O114", "method": "A stack is periodic, with two abrupt interfaces on InGaAs₂(001), and has no native oxide, interlayer, hydrogen or fixed charge. Both of the channel's faces end in Ga and In. The insulator has just enough extra anions to take the electrons of the faces' cut bonds. The channel is an unstrained, ordered cell of eight atoms, and not a random alloy. The insulator was melted and quenched between the faces by the learned potential PET-MAD, with every mass set to 25 u, under restraints that keep the channel whole, its back bonds free of anions, the anions apart and the film unpolarised. Then r²SCAN relaxed it for up to about eight steps at one k-point, with the channel's inner planes held, and lined up the two sides by the potentials at their atoms. The insulator's edges are medians over 6 cells of the glass alone, which PET-MAD quenched and r²SCAN relaxed. They are from PBE0 with 1/ε∞ of exact exchange, in one snapshot of PET-MAD's zero-point and 300 K vibrations. The channel's edges are HSE06's at r²SCAN's lattice, with the valence edge raised as spin–orbit coupling raises r²SCAN's. The code is our DFT code, but for the channel's lattice and spin–orbit shift and the glass's ε∞, which are VASP's.", "check_against_measurements": {"summary": "This method failed its check, against internal photoemission from one group on 12 channels and photoemission from seven groups on silicon. Between channels, a change in the insulator's conduction edge over the channel's valence edge was 0.68 eV off (root mean square), where 0.5 was allowed and predicting no change gives 0.70. A change of insulator was 0.69 eV off for electrons, against 0.64, and 0.87 for holes, against 0.92. Without silica, both were about twice as far off as predicting no change. Against internal photoemission, the conduction edges of insulators other than silica lay 0.5 eV too low on silicon, on average, and 0.5 eV too high on germanium. Barriers for holes were 0.7 eV too high on average, and Al₂O₃'s and HfO₂'s on silicon 0.9 to 2.3 eV too high. Nine of the alloy channels weren't compared, SiGe among them. The channel's gap, which the barrier for electrons subtracts, is unchecked, as are the density, the permittivity and the bonds.", "properties": {}}, "caveats": ["The potential feels no long-range field, and it sets where the ions near the interface end up, and so the interface's dipole. Melting eight pairs again in r²SCAN moved their mean barriers by up to 0.7 eV, and the standard errors leave that out.", "A stack has a gap if r²SCAN gives it over 0.3 eV at its one k-point. The others are averaged in, and the mean is unsound if they are the majority.", "By our own rule, a cell is partly crystallised if its cations' strongest Bragg peak is over half a perfect crystal's. Glassy ones have 0.15 to 0.4 of it, and some lie between.", "The hybrid's gaps of these glasses can miss those of real films by about 2 eV either way. Silica's is 9.9 eV against a measured 8.9 (Afanas'ev and Stesmans, 2000)."], "this_stack": {"electron_barrier_ev": 1.017, "hole_barrier_ev": 3.148, "r2scan_gap_at_one_k_point_ev": 1.274}, "mean_of_all_stacks": {"electron_barrier_ev": 0.755, "hole_barrier_ev": 3.411, "percent_with_a_gap": 100.0}, "partly_crystallised": false, "strongest_bragg_peak_of_the_cations": 0.173, "mean_atom_of_the_channel_faces": {"bonds_to_insulator_anions": 2.438, "bonds_to_insulator_cations": 0.562, "bonds_along_the_face": 0.0, "share_with_under_four_bonds": 0.0}, "largest_force_left_ev_angstrom": 0.044, "quench_ps": 15.0, "structure_from_learned_potential": {"lattice_angstrom": [[11.782, 0.0, 0.0], [0.0, 11.782, 0.0], [0.0, 0.0, 33.514]], "sites_fractional": [["Ga", 0.9952, 0.0152, 0.4312], ["In", 0.2275, 0.2196, 0.4332], ["Ga", 0.0073, 0.5108, 0.4358], ["In", 0.2239, 0.7513, 0.4341], ["Ga", 0.4747, 0.9418, 0.447], ["In", 0.7795, 0.3094, 0.4452], ["Ga", 0.4707, 0.4743, 0.4329], ["In", 0.778, 0.7711, 0.4501], ["As", 0.1078, 0.3681, 0.3935], ["As", 0.3895, 0.1048, 0.4003], ["As", 0.1059, 0.8819, 0.3885], ["As", 0.3748, 0.6268, 0.3954], ["As", 0.617, 0.3753, 0.3951], ["As", 0.8704, 0.1459, 0.3971], ["As", 0.6166, 0.8587, 0.4006], ["As", 0.8829, 0.6346, 0.3968], ["Ga", 0.9944, 0.2495, 0.35], ["In", 0.2545, 0.0019, 0.3505], ["Ga", 0.9961, 0.7486, 0.3494], ["In", 0.2465, 0.4954, 0.3517], ["Ga", 0.499, 0.2415, 0.3537], ["In", 0.7416, 0.9982, 0.3549], ["Ga", 0.5006, 0.7461, 0.3526], ["In", 0.7509, 0.5042, 0.3519], ["As", 0.1151, 0.125, 0.3076], ["As", 0.385, 0.375, 0.3076], ["As", 0.1151, 0.625, 0.3076], ["As", 0.385, 0.875, 0.3076], ["As", 0.6151, 0.125, 0.3076], ["As", 0.885, 0.375, 0.3076], ["As", 0.6151, 0.625, 0.3076], ["As", 0.885, 0.875, 0.3076], ["Ga", 0.0, 0.0, 0.2637], ["In", 0.25, 0.25, 0.2637], ["Ga", 0.0, 0.5, 0.2637], ["In", 0.25, 0.75, 0.2637], ["Ga", 0.5, 0.0, 0.2637], ["In", 0.75, 0.25, 0.2637], ["Ga", 0.5, 0.5, 0.2637], ["In", 0.75, 0.75, 0.2637], ["As", 0.1151, 0.375, 0.2197], ["As", 0.385, 0.125, 0.2197], ["As", 0.1151, 0.875, 0.2197], ["As", 0.385, 0.625, 0.2197], ["As", 0.6151, 0.375, 0.2197], ["As", 0.885, 0.125, 0.2197], ["As", 0.6151, 0.875, 0.2197], ["As", 0.885, 0.625, 0.2197], ["Ga", 0.0, 0.25, 0.1758], ["In", 0.25, 0.0, 0.1758], ["Ga", 0.0, 0.75, 0.1758], ["In", 0.25, 0.5, 0.1758], ["Ga", 0.5, 0.25, 0.1758], ["In", 0.75, 0.0, 0.1758], ["Ga", 0.5, 0.75, 0.1758], ["In", 0.75, 0.5, 0.1758], ["As", 0.1151, 0.125, 0.1318], ["As", 0.385, 0.375, 0.1318], ["As", 0.1151, 0.625, 0.1318], ["As", 0.385, 0.875, 0.1318], ["As", 0.6151, 0.125, 0.1318], ["As", 0.885, 0.375, 0.1318], ["As", 0.6151, 0.625, 0.1318], ["As", 0.885, 0.875, 0.1318], ["Ga", 0.0071, 0.9957, 0.0884], ["In", 0.2605, 0.2453, 0.086], ["Ga", 1.0, 0.4987, 0.0881], ["In", 0.2425, 0.7595, 0.0889], ["Ga", 0.5058, 0.9939, 0.0863], ["In", 0.7519, 0.2503, 0.0869], ["Ga", 0.5023, 0.4963, 0.0885], ["In", 0.7522, 0.748, 0.0858], ["As", 0.1324, 0.3893, 0.0448], ["As", 0.3927, 0.1148, 0.038], ["As", 0.1265, 0.8886, 0.0404], ["As", 0.3817, 0.6292, 0.051], ["As", 0.626, 0.3843, 0.0427], ["As", 0.8981, 0.1247, 0.0468], ["As", 0.6336, 0.8879, 0.0397], ["As", 0.8873, 0.6171, 0.0418], ["Ga", 0.0334, 0.2424, 0.0086], ["In", 0.2489, 0.0202, 0.9852], ["Ga", 0.0026, 0.7567, 0.0035], ["In", 0.2341, 0.5474, 0.0001], ["Ga", 0.5433, 0.2266, 0.0047], ["In", 0.7943, 0.0126, 0.9907], ["Ga", 0.5104, 0.7438, 0.0108], ["In", 0.7433, 0.5192, 0.9894], ["Ga", 0.6852, 0.5684, 0.5982], ["Ga", 0.088, 0.1718, 0.5104], ["O", 0.3806, 0.261, 0.6139], ["O", 0.5425, 0.8848, 0.5687], ["O", 0.3761, 0.1897, 0.796], ["O", 0.8171, 0.5973, 0.5736], ["O", 0.9821, 0.303, 0.9616], ["Ga", 0.6421, 0.3269, 0.6652], ["Ga", 0.4336, 0.3128, 0.7248], ["O", 0.8624, 0.0227, 0.6173], ["Ga", 0.3359, 0.7224, 0.7652], ["Ga", 0.8559, 0.8448, 0.7585], ["O", 0.2413, 0.907, 0.9329], ["O", 0.6186, 0.286, 0.5703], ["O", 0.1964, 0.5977, 0.621], ["Ga", 0.8802, 0.3499, 0.6119], ["O", 0.4066, 0.596, 0.679], ["Ga", 0.1092, 0.6492, 0.9192], ["Ga", 0.4774, 0.5929, 0.9505], ["O", 0.4004, 0.7139, 0.815], ["Ga", 0.7378, 0.4833, 0.8295], ["O", 0.8457, 0.9985, 0.7734], ["O", 0.2039, 0.2851, 0.8221], ["Ga", 0.6508, 0.8383, 0.6039], ["O", 0.6065, 0.8433, 0.8129], ["O", 0.9495, 0.2394, 0.5145], ["Ga", 0.6329, 0.0466, 0.6772], ["Ga", 0.7388, 0.1011, 0.7544], ["Ga", 0.9238, 0.8284, 0.8531], ["O", 0.004, 0.5282, 0.9193], ["O", 0.1971, 0.9607, 0.6989], ["O", 0.42, 0.7425, 0.9633], ["O", 0.7158, 0.8314, 0.7337], ["O", 0.7709, 0.3895, 0.942], ["Ga", 0.9223, 0.3919, 0.9193], ["Ga", 0.9393, 0.3955, 0.5221], ["O", 0.6351, 0.6041, 0.8326], ["Ga", 0.3127, 0.662, 0.5853], ["Ga", 0.5868, 0.0095, 0.5353], ["Ga", 0.9466, 0.9264, 0.6494], ["Ga", 0.2442, 0.2267, 0.7693], ["Ga", 0.5369, 0.6376, 0.5164], ["O", 0.7372, 0.0779, 0.5441], ["O", 0.0536, 0.402, 0.7629], ["Ga", 0.5708, 0.8759, 0.7578], ["O", 0.6595, 0.349, 0.8228], ["O", 0.8465, 0.7675, 0.808], ["O", 0.0367, 0.5001, 0.5464], ["Ga", 0.0221, 0.1687, 0.9305], ["Ga", 0.4838, 0.5735, 0.815], ["Ga", 0.7931, 0.708, 0.5385], ["O", 0.9747, 0.4583, 0.6321], ["O", 0.5908, 0.0257, 0.7333], ["O", 0.9081, 0.5571, 0.7044], ["Ga", 0.1811, 0.906, 0.8144], ["Ga", 0.7046, 0.7435, 0.8333], ["O", 0.6855, 0.3076, 0.498], ["O", 0.5941, 0.5337, 0.5536], ["O", 0.7685, 0.847, 0.566], ["O", 0.6371, 0.1098, 0.8046], ["Ga", 0.516, 0.6229, 0.7201], ["O", 0.002, 0.7282, 0.8869], ["O", 0.6457, 0.6992, 0.6265], ["O", 0.5689, 0.0034, 0.4832], ["O", 0.1145, 0.1353, 0.9762], ["Ga", 0.4523, 0.8651, 0.8328], ["Ga", 0.2401, 0.6058, 0.6776], ["O", 0.9025, 0.4346, 0.4697], ["Ga", 0.4973, 0.1077, 0.7746], ["O", 0.4668, 0.7673, 0.7359], ["Ga", 0.3467, 0.5057, 0.8938], ["O", 0.4738, 0.0802, 0.5653], ["O", 0.7748, 0.2752, 0.6414], ["O", 0.5254, 0.2873, 0.9509], ["O", 0.829, 0.3643, 0.5608], ["O", 0.4535, 0.8503, 0.8858], ["O", 0.8888, 0.0879, 0.9392], ["O", 0.4866, 0.3707, 0.678], ["Ga", 0.2516, 0.0268, 0.8958], ["Ga", 0.9782, 0.2653, 0.7565], ["O", 0.5671, 0.167, 0.6494], ["O", 0.2026, 0.2677, 0.4933], ["Ga", 0.3302, 0.3843, 0.5787], ["O", 0.3626, 0.8446, 0.4667], ["Ga", 0.85, 0.9818, 0.5663], ["Ga", 0.9991, 0.8438, 0.4976], ["Ga", 0.7229, 0.7722, 0.6791], ["O", 0.0323, 0.9176, 0.8229], ["Ga", 0.2429, 0.8823, 0.6499], ["O", 0.2835, 0.9592, 0.8472], ["O", 0.9055, 0.9144, 0.4601], ["O", 0.3934, 0.5175, 0.599], ["O", 0.8576, 0.979, 0.8595], ["O", 0.9004, 0.7232, 0.4994], ["O", 0.3029, 0.3647, 0.7506], ["Ga", 0.3452, 0.7903, 0.9173], ["O", 0.8955, 0.8439, 0.9755], ["O", 0.9911, 0.9402, 0.5425], ["O", 0.1216, 0.5884, 0.4634], ["O", 0.3488, 0.0074, 0.6355], ["O", 0.3803, 0.4714, 0.8362], ["O", 0.5916, 0.619, 0.9865], ["Ga", 0.1279, 0.9663, 0.5712], ["O", 0.4896, 0.5669, 0.8983], ["O", 0.6649, 0.6335, 0.7025], ["Ga", 0.6223, 0.2127, 0.8455], ["O", 0.518, 0.5058, 0.4845], ["O", 0.119, 0.1117, 0.8877], ["O", 0.1873, 0.1736, 0.6539], ["Ga", 0.3995, 0.9403, 0.5878], ["O", 0.986, 0.8234, 0.7337], ["O", 0.6771, 0.1596, 0.9828], ["Ga", 0.8806, 0.6174, 0.8972], ["O", 0.1006, 0.0897, 0.463], ["O", 0.7965, 0.6402, 0.9442], ["O", 0.8164, 0.2367, 0.766], ["O", 0.1188, 0.1652, 0.7458], ["O", 0.7161, 0.935, 0.9365], ["O", 0.7624, 0.1099, 0.6978], ["O", 0.3391, 0.1124, 0.9303], ["O", 0.3393, 0.8, 0.6131], ["O", 0.3444, 0.5041, 0.9549], ["Ga", 0.0958, 0.4945, 0.6004], ["O", 0.9807, 0.2782, 0.8873], ["Ga", 0.6916, 0.3396, 0.7645], ["O", 0.4458, 0.9549, 0.786], ["O", 0.148, 0.8244, 0.4857], ["O", 0.6265, 0.4629, 0.6327], ["O", 0.3083, 0.348, 0.8941], ["O", 0.7028, 0.3894, 0.7109], ["Ga", 0.6841, 0.2588, 0.9398], ["Ga", 0.1202, 0.2185, 0.6073], ["Ga", 0.7848, 0.7952, 0.9395], ["Ga", 0.4097, 0.2454, 0.9168], ["Ga", 0.7478, 0.2358, 0.5427], ["O", 0.2031, 0.7562, 0.683], ["Ga", 0.2886, 0.8092, 0.5165], ["O", 0.8625, 0.8028, 0.659], ["O", 0.2501, 0.6101, 0.7426], ["O", 0.1955, 0.7001, 0.5471], ["O", 0.2185, 0.8288, 0.7707], ["Ga", 0.3462, 0.157, 0.6565], ["O", 0.9711, 0.2236, 0.6182], ["O", 0.7677, 0.4821, 0.7757], ["Ga", 0.931, 0.0436, 0.8157], ["O", 0.7898, 0.7602, 0.8812], ["O", 0.8418, 0.4921, 0.8686], ["O", 0.2552, 0.6558, 0.8995], ["O", 0.1002, 0.9153, 0.6223], ["O", 0.4232, 0.3307, 0.5358], ["Ga", 0.5156, 0.1991, 0.5963], ["O", 0.9789, 0.0504, 0.6831], ["Ga", 0.8833, 0.1719, 0.6662], ["O", 0.1784, 0.3584, 0.5929], ["Ga", 0.7848, 0.0403, 0.9024], ["Ga", 0.9959, 0.4409, 0.6898], ["O", 0.7016, 0.1734, 0.8923], ["O", 0.6372, 0.9044, 0.6548], ["O", 0.5024, 0.5299, 0.7626], ["O", 0.558, 0.2552, 0.7515], ["O", 0.2689, 0.4839, 0.5306], ["Ga", 0.3577, 0.312, 0.8381], ["O", 0.132, 0.1234, 0.5625], ["O", 0.4775, 0.2323, 0.8657], ["O", 0.3657, 0.174, 0.7103], ["Ga", 0.0863, 0.2319, 0.851], ["Ga", 0.1305, 0.8342, 0.7236], ["Ga", 0.1492, 0.5774, 0.5172], ["O", 0.1519, 0.4782, 0.6908], ["O", 0.9944, 0.1802, 0.81], ["Ga", 0.3182, 0.3734, 0.4971], ["Ga", 0.1219, 0.0965, 0.6964], ["O", 0.6708, 0.7128, 0.501], ["O", 0.3569, 0.3711, 0.4451], ["O", 0.4082, 0.7065, 0.5364], ["Ga", 0.4756, 0.4959, 0.6447], ["O", 0.1168, 0.6734, 0.9739], ["Ga", 0.7705, 0.5285, 0.7223], ["Ga", 0.1847, 0.4674, 0.7461], ["O", 0.273, 0.933, 0.5512], ["O", 0.9609, 0.2864, 0.6995], ["Ga", 0.5701, 0.3938, 0.5277]]}, "structure_after_r2scan": {"lattice_angstrom": [[11.782, 0.0, 0.0], [0.0, 11.782, 0.0], [0.0, 0.0, 33.514]], "sites_fractional": [["Ga", 0.9974, 0.0148, 0.4315], ["In", 0.2313, 0.2199, 0.4333], ["Ga", 0.0093, 0.5106, 0.4362], ["In", 0.2251, 0.7511, 0.4347], ["Ga", 0.4763, 0.94, 0.4475], ["In", 0.7804, 0.3109, 0.4456], ["Ga", 0.4737, 0.4755, 0.4336], ["In", 0.78, 0.7723, 0.4508], ["As", 0.1088, 0.3674, 0.3941], ["As", 0.3935, 0.105, 0.4009], ["As", 0.1075, 0.8813, 0.3888], ["As", 0.3773, 0.6276, 0.3962], ["As", 0.6183, 0.3747, 0.3954], ["As", 0.8713, 0.1462, 0.3978], ["As", 0.6179, 0.8571, 0.4009], ["As", 0.885, 0.6358, 0.3974], ["Ga", 0.9947, 0.2493, 0.3503], ["In", 0.2562, 0.0034, 0.351], ["Ga", 0.9971, 0.7489, 0.3494], ["In", 0.2477, 0.4962, 0.3523], ["Ga", 0.4989, 0.2422, 0.3536], ["In", 0.7428, 0.9987, 0.3554], ["Ga", 0.5008, 0.7467, 0.3525], ["In", 0.7522, 0.505, 0.3523], ["As", 0.1151, 0.125, 0.3076], ["As", 0.385, 0.375, 0.3076], ["As", 0.1151, 0.625, 0.3076], ["As", 0.385, 0.875, 0.3076], ["As", 0.6151, 0.125, 0.3076], ["As", 0.885, 0.375, 0.3076], ["As", 0.6151, 0.625, 0.3076], ["As", 0.885, 0.875, 0.3076], ["Ga", 0.0, 0.0, 0.2637], ["In", 0.25, 0.25, 0.2637], ["Ga", 0.0, 0.5, 0.2637], ["In", 0.25, 0.75, 0.2637], ["Ga", 0.5, 0.0, 0.2637], ["In", 0.75, 0.25, 0.2637], ["Ga", 0.5, 0.5, 0.2637], ["In", 0.75, 0.75, 0.2637], ["As", 0.1151, 0.375, 0.2197], ["As", 0.385, 0.125, 0.2197], ["As", 0.1151, 0.875, 0.2197], ["As", 0.385, 0.625, 0.2197], ["As", 0.6151, 0.375, 0.2197], ["As", 0.885, 0.125, 0.2197], ["As", 0.6151, 0.875, 0.2197], ["As", 0.885, 0.625, 0.2197], ["Ga", 0.0, 0.25, 0.1758], ["In", 0.25, 0.0, 0.1758], ["Ga", 0.0, 0.75, 0.1758], ["In", 0.25, 0.5, 0.1758], ["Ga", 0.5, 0.25, 0.1758], ["In", 0.75, 0.0, 0.1758], ["Ga", 0.5, 0.75, 0.1758], ["In", 0.75, 0.5, 0.1758], ["As", 0.1151, 0.125, 0.1318], ["As", 0.385, 0.375, 0.1318], ["As", 0.1151, 0.625, 0.1318], ["As", 0.385, 0.875, 0.1318], ["As", 0.6151, 0.125, 0.1318], ["As", 0.885, 0.375, 0.1318], ["As", 0.6151, 0.625, 0.1318], ["As", 0.885, 0.875, 0.1318], ["Ga", 0.0065, 0.9956, 0.0883], ["In", 0.2609, 0.2443, 0.0863], ["Ga", 0.0009, 0.4976, 0.0883], ["In", 0.2426, 0.7593, 0.089], ["Ga", 0.5061, 0.9933, 0.0863], ["In", 0.7513, 0.2506, 0.0872], ["Ga", 0.5021, 0.4958, 0.0887], ["In", 0.7525, 0.7473, 0.0858], ["As", 0.1321, 0.3873, 0.0451], ["As", 0.3916, 0.1124, 0.0384], ["As", 0.1249, 0.8868, 0.0404], ["As", 0.3802, 0.627, 0.0512], ["As", 0.6241, 0.3829, 0.0427], ["As", 0.8959, 0.1237, 0.0473], ["As", 0.6323, 0.8856, 0.0393], ["As", 0.8867, 0.6141, 0.0422], ["Ga", 0.0327, 0.2391, 0.0097], ["In", 0.2469, 0.0162, 0.9856], ["Ga", 0.0012, 0.7535, 0.0041], ["In", 0.2327, 0.5446, 0.0003], ["Ga", 0.5426, 0.2231, 0.0056], ["In", 0.7932, 0.0078, 0.9918], ["Ga", 0.5091, 0.7403, 0.0108], ["In", 0.7418, 0.5165, 0.99], ["Ga", 0.6856, 0.5692, 0.6001], ["Ga", 0.0937, 0.1706, 0.5103], ["O", 0.3801, 0.2597, 0.6141], ["O", 0.5452, 0.8821, 0.5702], ["O", 0.3736, 0.1861, 0.7968], ["O", 0.818, 0.5978, 0.5755], ["O", 0.9823, 0.2995, 0.9625], ["Ga", 0.6409, 0.3257, 0.6657], ["Ga", 0.4307, 0.3089, 0.7254], ["O", 0.8599, 0.0195, 0.6173], ["Ga", 0.3337, 0.7181, 0.766], ["Ga", 0.8528, 0.8404, 0.7588], ["O", 0.2378, 0.9019, 0.933], ["O", 0.6198, 0.2878, 0.5717], ["O", 0.1954, 0.5957, 0.622], ["Ga", 0.8807, 0.3473, 0.6117], ["O", 0.4039, 0.5933, 0.68], ["Ga", 0.1056, 0.6452, 0.9196], ["Ga", 0.4754, 0.5897, 0.9507], ["O", 0.3955, 0.7105, 0.8162], ["Ga", 0.7337, 0.4795, 0.8305], ["O", 0.8442, 0.9944, 0.7738], ["O", 0.2019, 0.28, 0.8241], ["Ga", 0.6573, 0.8418, 0.6052], ["O", 0.6029, 0.8376, 0.8133], ["O", 0.9565, 0.2391, 0.5147], ["Ga", 0.6327, 0.0474, 0.6782], ["Ga", 0.7375, 0.0978, 0.7555], ["Ga", 0.9212, 0.8239, 0.8536], ["O", 0.0012, 0.5238, 0.9203], ["O", 0.1945, 0.9584, 0.6995], ["O", 0.417, 0.7382, 0.9635], ["O", 0.7128, 0.8281, 0.7342], ["O", 0.7699, 0.3849, 0.9428], ["Ga", 0.9211, 0.3872, 0.9207], ["Ga", 0.9423, 0.3937, 0.5222], ["O", 0.6311, 0.6001, 0.8334], ["Ga", 0.3128, 0.6606, 0.5863], ["Ga", 0.5883, 0.0062, 0.5364], ["Ga", 0.9467, 0.927, 0.6493], ["Ga", 0.2399, 0.2252, 0.7715], ["Ga", 0.5385, 0.6385, 0.5174], ["O", 0.7383, 0.0777, 0.5443], ["O", 0.0546, 0.3974, 0.7664], ["Ga", 0.5681, 0.8731, 0.7583], ["O", 0.6569, 0.3443, 0.8239], ["O", 0.8424, 0.7644, 0.8085], ["O", 0.0373, 0.4996, 0.547], ["Ga", 0.02, 0.1642, 0.9319], ["Ga", 0.4792, 0.5703, 0.8168], ["Ga", 0.7944, 0.7057, 0.5392], ["O", 0.9739, 0.4567, 0.6323], ["O", 0.5898, 0.0235, 0.7339], ["O", 0.9038, 0.5527, 0.7053], ["Ga", 0.1789, 0.9036, 0.8144], ["Ga", 0.7017, 0.7392, 0.834], ["O", 0.6858, 0.3093, 0.4987], ["O", 0.5951, 0.5356, 0.5553], ["O", 0.7717, 0.8468, 0.5661], ["O", 0.6353, 0.1064, 0.8054], ["Ga", 0.5132, 0.6202, 0.7212], ["O", 0.9991, 0.724, 0.8874], ["O", 0.6522, 0.7024, 0.6284], ["O", 0.5702, 0.9987, 0.4844], ["O", 0.1122, 0.1307, 0.9775], ["Ga", 0.4493, 0.8613, 0.8332], ["Ga", 0.2377, 0.6035, 0.6786], ["O", 0.9039, 0.4347, 0.4702], ["Ga", 0.4953, 0.105, 0.7753], ["O", 0.4639, 0.7647, 0.7367], ["Ga", 0.3433, 0.5006, 0.8948], ["O", 0.4769, 0.0779, 0.5667], ["O", 0.7766, 0.2777, 0.643], ["O", 0.5241, 0.2823, 0.9518], ["O", 0.8316, 0.3612, 0.5607], ["O", 0.449, 0.8469, 0.8862], ["O", 0.8869, 0.0833, 0.9402], ["O", 0.4844, 0.3689, 0.6791], ["Ga", 0.2488, 0.0219, 0.8964], ["Ga", 0.9766, 0.2636, 0.7584], ["O", 0.5694, 0.1683, 0.6498], ["O", 0.2099, 0.2645, 0.4939], ["Ga", 0.3287, 0.3838, 0.5789], ["O", 0.3644, 0.8425, 0.4673], ["Ga", 0.8528, 0.9819, 0.5658], ["Ga", 0.0009, 0.8423, 0.498], ["Ga", 0.722, 0.7689, 0.6796], ["O", 0.0306, 0.9137, 0.824], ["Ga", 0.2423, 0.8803, 0.6506], ["O", 0.2809, 0.9578, 0.8472], ["O", 0.9082, 0.9127, 0.4604], ["O", 0.3921, 0.5162, 0.5999], ["O", 0.855, 0.9748, 0.8602], ["O", 0.9022, 0.722, 0.5005], ["O", 0.2989, 0.3602, 0.7506], ["Ga", 0.3414, 0.7855, 0.9178], ["O", 0.894, 0.84, 0.976], ["O", 0.9939, 0.9399, 0.5428], ["O", 0.1242, 0.5885, 0.4638], ["O", 0.3486, 0.0052, 0.6363], ["O", 0.3764, 0.4662, 0.8371], ["O", 0.5895, 0.6153, 0.9868], ["Ga", 0.1303, 0.9657, 0.5716], ["O", 0.4861, 0.5633, 0.8983], ["O", 0.6621, 0.6302, 0.704], ["Ga", 0.6206, 0.208, 0.8468], ["O", 0.5197, 0.5061, 0.4857], ["O", 0.1162, 0.1069, 0.8888], ["O", 0.1869, 0.1723, 0.6545], ["Ga", 0.4019, 0.937, 0.5891], ["O", 0.9875, 0.8163, 0.7378], ["O", 0.6768, 0.1564, 0.9843], ["Ga", 0.8776, 0.6127, 0.8979], ["O", 0.1041, 0.089, 0.4629], ["O", 0.7955, 0.6368, 0.9451], ["O", 0.815, 0.2336, 0.7675], ["O", 0.1176, 0.1623, 0.7466], ["O", 0.7142, 0.9307, 0.937], ["O", 0.7616, 0.1111, 0.6991], ["O", 0.3361, 0.1072, 0.931], ["O", 0.3399, 0.7973, 0.6144], ["O", 0.3434, 0.4995, 0.9555], ["Ga", 0.0951, 0.4939, 0.6007], ["O", 0.9766, 0.2736, 0.8882], ["Ga", 0.6892, 0.335, 0.7658], ["O", 0.4446, 0.9528, 0.7868], ["O", 0.1501, 0.8235, 0.4869], ["O", 0.6251, 0.4644, 0.6344], ["O", 0.3069, 0.3425, 0.8955], ["O", 0.6993, 0.385, 0.7122], ["Ga", 0.6832, 0.2544, 0.941], ["Ga", 0.1201, 0.2168, 0.6077], ["Ga", 0.7835, 0.7914, 0.94], ["Ga", 0.4083, 0.2396, 0.918], ["Ga", 0.7455, 0.2356, 0.5432], ["O", 0.2007, 0.754, 0.6835], ["Ga", 0.2906, 0.8079, 0.5173], ["O", 0.864, 0.8046, 0.6622], ["O", 0.2467, 0.607, 0.7434], ["O", 0.197, 0.6977, 0.5481], ["O", 0.2186, 0.827, 0.771], ["Ga", 0.3456, 0.1554, 0.6565], ["O", 0.9711, 0.2214, 0.6194], ["O", 0.7643, 0.4784, 0.7767], ["Ga", 0.9288, 0.0385, 0.8165], ["O", 0.7865, 0.7562, 0.8818], ["O", 0.8388, 0.4891, 0.8689], ["O", 0.252, 0.6502, 0.8999], ["O", 0.1005, 0.9154, 0.6227], ["O", 0.4259, 0.3313, 0.5369], ["Ga", 0.5157, 0.1995, 0.5966], ["O", 0.9785, 0.0505, 0.6835], ["Ga", 0.8832, 0.1738, 0.6682], ["O", 0.1775, 0.3575, 0.594], ["Ga", 0.7832, 0.0361, 0.9033], ["Ga", 0.993, 0.4396, 0.6892], ["O", 0.7002, 0.169, 0.8934], ["O", 0.6384, 0.9064, 0.6556], ["O", 0.4957, 0.529, 0.764], ["O", 0.5544, 0.2523, 0.7528], ["O", 0.2685, 0.4809, 0.5311], ["Ga", 0.3557, 0.307, 0.8397], ["O", 0.1345, 0.1224, 0.563], ["O", 0.4757, 0.2268, 0.8668], ["O", 0.3666, 0.1702, 0.7101], ["Ga", 0.0828, 0.2271, 0.8524], ["Ga", 0.129, 0.8318, 0.7241], ["Ga", 0.1503, 0.5764, 0.5176], ["O", 0.1482, 0.4762, 0.692], ["O", 0.993, 0.175, 0.8109], ["Ga", 0.3226, 0.3727, 0.4974], ["Ga", 0.1221, 0.0955, 0.697], ["O", 0.6725, 0.7122, 0.5019], ["O", 0.3599, 0.3721, 0.4454], ["O", 0.4094, 0.706, 0.5375], ["Ga", 0.4727, 0.493, 0.6457], ["O", 0.1147, 0.67, 0.9743], ["Ga", 0.7664, 0.5242, 0.7235], ["Ga", 0.1816, 0.4642, 0.7471], ["O", 0.2757, 0.9309, 0.5524], ["O", 0.9603, 0.2861, 0.7013], ["Ga", 0.5718, 0.3962, 0.5287]]}, "definitions": "The barrier for holes is the channel's valence edge less the insulator's, and that for electrons is the insulator's conduction edge less the channel's. By our own rule, the glass's valence edge passes over one filled level for every 20 anions, which in oxides usually puts it 0.2 to 0.7 eV under the highest, and with nitrogen can put it further. Its conduction edge passes over up to as many empty levels that are spread over fewer than ten atoms.", "run_times": ["r²SCAN and HSE06 on the channel's crystal in our DFT code (8 atoms): 279 s on 16 vCPUs (AMD EPYC).", "melt, quench and vibrations of the glass with PET-MAD, 6 runs (125 atoms): 2,142 to 2,286 s each on 4 vCPUs (AMD EPYC).", "r²SCAN relaxation of the glass in our DFT code, 6 runs (125 atoms): 135 to 645 s each on 16 vCPUs (AMD EPYC, Intel Xeon).", "levels of the glass in our DFT code, once with HSE06 and twice with dielectric-dependent PBE0, 6 runs (125 atoms): 434 to 827 s each on 16 vCPUs (AMD EPYC).", "melt and quench of the insulator on the channel with PET-MAD, 10 runs (270 atoms): 715 to 1,886 s each on 16 vCPUs (AMD EPYC, Intel Xeon).", "r²SCAN relaxation of the stack in our DFT code, 10 runs (270 atoms): 262 to 925 s each on 16 vCPUs (AMD EPYC, Intel Xeon)."]}